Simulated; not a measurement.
{"formula": "Ba3In2O5Cl2", "space_group": "I4/mmm", "property": "Seebeck coefficient against doping and temperature", "of": {"carriers": "electrons"}, "method": {"name": "Boltzmann equation at a constant relaxation time, on r²SCAN's bands with spin–orbit coupling", "program": "The DFT code and BoltzTraP2 26.3.1", "known_error": "In our only tests with gaps over 1 eV in r²SCAN, on three oxides and TiCoSb, whose gaps reach 2.2 eV, it fell short of all 14 measured coefficients, typically by a third. Our checks add no k-points between the lines that a note describes, so a value can occasionally be off by several times what they show, above all where many bands cross near an edge, as in a supercell."}, "notes": ["Each mass is that of one parabolic band with as many electrons and the same conductivity or Seebeck coefficient.", "The values without an axis are for grains of all orientations side by side.", "While one sign of carrier conducts, the coefficient depends on how the relaxation time changes with energy, and not on its length. The second set of values has scattering in proportion to the density of states, which in doped crystals missed measurements by more, nearly always falling short, and sometimes had the wrong sign.", "The highest power factor is sought among the dopings of 10¹⁷ to 10²¹ per cm³ that give the coefficient the carriers' own sign, and leave the Fermi level within 0.5 eV of the gap.", "Doping only moves the Fermi level in the static crystal's bands, which is crude at 10²¹ per cm³. Phonon drag and polarons are left out, and whether the crystal can be so doped or so heated isn't calculated.", "The remaining notes are on the crystal's structure and ground state.", "The gap of an oxide of Zn, Cd, In or tetravalent Sn in r²SCAN is often half the real one."], "caution": "Some of these results are doubtful; see the notes after them.", "structure": {"cell": {"a": 4.254, "c": 25.125}, "sites": [["Ba", "2a", 0, 0, 0], ["Ba", "4e", 0, 0, 0.1605], ["In", "4e", 0, 0, 0.4177], ["O", "2b", 0, 0, 0.5], ["O", "8g", 0, 0.5, 0.0933], ["Cl", "4e", 0, 0, 0.2952]], "relaxed_in": "r²SCAN", "starting_structure": "a measured one from the Crystallography Open Database"}, "values": {"net_doping_per_cm3": [1e+18, 1e+19, 1e+20, 1e+21], "seebeck_coefficient_microvolt_per_K": {"300 K": [-365, -180, -57, null], "600 K": [-460, -267, -102, null], "900 K": [-512, -316, -136, null]}, "seebeck_coefficient_with_scattering_by_density_of_states_microvolt_per_K": {"300 K": [-313, -132, -39, null], "600 K": [-404, -214, -77, null], "900 K": [-464, -270, -110, null]}, "seebeck_coefficient_by_axis_microvolt_per_K": {"a": {"300 K": [-368, -183, -61, null], "600 K": [-466, -273, -106, null], "900 K": [-519, -322, -140, null]}, "c": {"300 K": [-348, -159, -4, null], "600 K": [-414, -217, -28, null], "900 K": [-447, -248, -50, null]}}, "conductivity_over_relaxation_time_1e18_per_ohm_m_s": {"300 K": [0.082, 0.81, 6.9, null], "600 K": [0.076, 0.75, 6.7, null], "900 K": [0.071, 0.71, 6.5, null]}, "conductivity_over_relaxation_time_by_axis_1e18_per_ohm_m_s": {"a": {"300 K": [0.11, 1.0, 9.7, null], "600 K": [0.1, 1.0, 9.5, null], "900 K": [0.098, 0.97, 9.3, null]}, "c": {"300 K": [0.036, 0.33, 1.4, null], "600 K": [0.026, 0.24, 1.2, null], "900 K": [0.019, 0.18, 1.0, null]}}, "fermi_level_above_the_conduction_band_bottom_eV": {"300 K": [-0.04, 0.03, 0.19, null], "600 K": [-0.15, -0.02, 0.17, null], "900 K": [-0.27, -0.09, 0.15, null]}, "conductivity_mass_in_electron_masses": {"300 K": [0.34, 0.35, 0.41, null], "600 K": [0.37, 0.38, 0.42, null], "900 K": [0.4, 0.4, 0.43, null]}, "seebeck_mass_in_electron_masses": {"300 K": [0.37, 0.37, 0.41, null], "600 K": [0.39, 0.39, 0.4, null], "900 K": [0.39, 0.39, 0.38, null]}, "highest_power_factor_over_relaxation_time_1e10_W_per_m_K2_s": {"300 K": 2.8, "600 K": 7.6, "900 K": 12}, "doping_at_that_power_factor_per_cm3": {"300 K": 2e+19, "600 K": 5e+19, "900 K": 8e+19}, "seebeck_coefficient_at_that_power_factor_microvolt_per_K": {"300 K": -124, "600 K": -143, "900 K": -155}, "gap_of_these_bands_eV": 2.18}, "ground_state": {"method": "r²SCAN", "program": "dft", "energy_above_hull_meV_per_atom": 0, "magnetic_order": "none"}, "notes_on_the_results": {"notes": ["The bands have a gap of 2.18 eV, against a gap of 2.18 eV without spin–orbit coupling.", "The sums count the calculated bands' states within 1.2 eV of the band edges, with BoltzTraP2's limit on the Fermi function's argument (fd._FD_XMAX) set to 60. For the second set, our script finds the mean squared velocity at each energy in bins of 0.005 meV, on up to eight randomly shifted k-meshes.", "BoltzTraP2 interpolated the bands from 216 k-points that symmetry leaves distinct, and misses further points near the edges by about 1 meV. The crystal's lattice planes lie up to 12.6 Å apart, so each k-point near a band edge was put on a line of 12 across the zone, at right angles to those planes. As a check, the sums were repeated with lines of half as many, and with a Fourier series that is smoother from one line to the next, each time with other random shifts. That changes the given tables of Seebeck coefficients and conductivities by 1% or less, with a coefficient's size taken as at least 86 μV/K and at most 500.", "A null Seebeck coefficient at one doping is where the Fermi level would lie over 0.5 eV beyond the gap, which wasn't calculated."]}, "run_times": {"this_property": ["r²SCAN+SOC single point with band energies, 3 runs (12 atoms, 49 k-points): from 8 s (bands at 19 k-points) to 21 s (bands at 80 k-points) on 16 vCPUs (Intel Xeon), summing to 42 s.", "r²SCAN+SOC single point with band energies (12 atoms, 49 k-points, bands at 133 k-points): 2.2 min on 4 vCPUs (Intel Xeon).", "BoltzTraP2, band interpolation and Boltzmann transport, 3 runs (12 atoms, 9 bands): from 15 s (135 irreducible k-points) to 25 s (216 irreducible k-points) on 4 vCPUs (AMD EPYC), summing to 58 s.", "Together these used 24 vCPU-minutes."]}}